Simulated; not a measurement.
{"formula": "Na2TiVO5", "space_group": "Cmc2_1", "property": "refractive index and optical absorption", "method": {"name": "r²SCAN+U by independent particles, moved to HSE06's gap, without excitons, local fields, phonons or spin–orbit coupling", "program": "dft", "known_error": "We have no test on magnets, and in our tests on 54 other crystals with direct gaps over 1.2 eV, it missed the refractive index measured below the gap by 3% on average."}, "notes": ["In a magnet one shift for all transitions is crude, and those within an ion's own shell, which colour many such crystals, are missing.", "The onsets share the error of HSE06's gap. In our tests on seven magnetic oxides of Ti or V, HSE06's gap was 0.9 to 2.2 eV wider than the measured one.", "Coordinates of k are in the reciprocal axes of the conventional cell.", "The remaining notes are on the crystal's structure and ground state.", "r²SCAN+U can choose the wrong magnetic order, or give one to a crystal that really has none.", "A U can give moments to a compound with one d electron that really has none, as it does the metal SrVO₃, and VO₂, whose ions really pair."], "caution": "The crystal's structure or ground state is in some doubt; see the notes after the results.", "values": {"refractive_index_at_long_wavelengths": 1.97, "electronic_permittivity": 3.87, "refractive_index_at_589_nm": 2.02, "refractive_index_at_589_nm_by_polarisation": {"along a": 2.03, "along b": 2.06, "along c": 1.98}, "birefringence_at_long_wavelengths": 0.063, "birefringence_at_589_nm": 0.081, "abbe_number": 22, "onset_of_direct_absorption_at_1_per_μm_eV": 3.32, "onset_above_band_gap_eV": 0.07, "onset_of_direct_absorption_at_10_per_μm_eV": 3.35, "direct_absorption_at_589_nm_per_μm": 0, "efficiency_of_an_ideal_solar_cell_0.5_μm_thick_by_direct_absorption_percent": 2.0}, "structure": {"cell": {"a": 3.073, "b": 12.229, "c": 11.255}, "sites": [["Na", "4a", 0, 0.0795, 0], ["Na", "4a", 0, 0.1609, 0.3752], ["Ti", "4a", 0, 0.234, 0.6355], ["V", "4a", 0, 0.4682, 0.2292], ["O", "4a", 0, 0.0586, 0.6389], ["O", "4a", 0, 0.2677, 0.0251], ["O", "4a", 0, 0.3075, 0.2481], ["O", "4a", 0, 0.3779, 0.6686], ["O", "4a", 0, 0.4959, 0.8726]], "relaxed_in": "r²SCAN+U (U = 1.4 eV on Ti and 1 eV on V)", "starting_structure": "a calculated one from the Alexandria database"}, "ground_state": {"method": "r²SCAN+U", "program": "dft", "energy_above_hull_meV_per_atom": 45, "magnetic_order": "ferromagnetic", "kind_of_order_is_decided_in_this_method": false}, "notes_on_the_results": {"notes": ["Every transition is moved up by 1.56 eV, which makes the least direct gap 3.32 eV, as in HSE06. The band gap in HSE06 is 3.25 eV, and without phonons nothing is absorbed between the two.", "The transition across r²SCAN+U's least direct gap, at a point near k = (0.53, 0, 0), is weak: its Kane energy 2|p|²/m is 0.10 eV, as a mean over polarisations (0.31 along a, 0.00 along b and 0.00 along c). Several states lie at each end, and the Kane energy is summed over those at one end. No transition at that point up to 3.0 eV higher has a mean Kane energy of 1 eV. But absorption is strong just above that gap, so the transition across the least direct gap doesn't describe the edge.", "Some polarisation reaches 1 per μm at 3.32 eV, and at 3.50 eV all of them do, a spread of 0.18 eV. By axis, it is first reached at 3.32 eV along a, 3.44 eV along b and 3.50 eV along c.", "Up to 10 eV, the mean ε₂, smoothed by 0.1 eV, has peaks of 0.52 at 4.3 eV and 6.4 at 8.3 eV.", "The remaining notes are on the crystal's structure and ground state.", "The magnetic order is undecided, since the lowest states are too close to rank with confidence."]}, "run_times": {"this_property": ["HSE06 single point with band energies (18 atoms, 40 k-points, bands at 5 k-points, spin-polarised): 97 s on 16 vCPUs (Intel Xeon).", "r²SCAN+U single point with independent-particle optics (18 atoms, 192 k-points, 143 bands, k·p interpolation between the k-points, spin-polarised): 86 s on 16 vCPUs (Intel Xeon).", "r²SCAN+U single point with independent-particle optics (18 atoms, 192 k-points, 1 k-point for the optics, 45 empty bands, spin-polarised): 69 s on 16 vCPUs (Intel Xeon).", "Together these used 67 vCPU-minutes."]}}